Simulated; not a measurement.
{"formula": "EuCo2Al9", "space_group": "P6/mmm", "property": "plasma frequency and Fermi velocity", "method": {"name": "r²SCAN", "program": "The DFT code and BoltzTraP2 26.3.1", "known_error": "In our tests on 28 metals, its plasma frequencies missed the measured ones by 13% in the median and were mostly too high, most of all in the magnets Fe and FeSn, at 1.7 and 2.6 times the measured."}, "notes": ["BoltzTraP2 interpolated the bands from 108 irreducible k-points. The sums over the Fermi surface are at 300 K, without spin–orbit coupling. The plasma frequency is Drude's, unscreened. All electrons are taken to have one mean free path λ, which isn't calculated. Correlations that make electrons heavier are left out.", "These are the figures of the magnetic order that is given, and can change much with that order.", "The remaining notes are on the crystal's structure and ground state.", "r²SCAN puts Eu's filled 4f levels too high, which narrows the gap of a compound of divalent Eu or closes it, and its volume can be 5% too small.", "r²SCAN can choose the wrong magnetic order in a metal."], "caution": "The crystal's structure or ground state is in some doubt; see the notes after the results.", "structure": {"cell": {"a": 7.818, "c": 3.882}, "sites": [["Eu", "1a", 0, 0, 0], ["Co", "2c", "1/3", "2/3", 0], ["Al", "3f", 0.5, 0, 0], ["Al", "6m", 0.2141, 0.4282, 0.5]], "relaxed_in": "r²SCAN", "starting_structure": "a measured one from the Crystallography Open Database"}, "values": {"plasma_frequency_eV": 3.2, "rms_fermi_velocity_1e5_m_per_s": 6.62, "resistivity_times_mean_free_path_1e-16_ohm_m2": 32.6, "lowest_plasma_frequency_eV": 2.85, "highest_plasma_frequency_eV": 3.81, "resistivity_times_mean_free_path_along_best_axis_1e-16_ohm_m2": 24.3, "resistivity_times_mean_free_path_along_worst_axis_1e-16_ohm_m2": 39.5, "spin_polarisation_of_current_percent": -9}, "ground_state": {"method": "r²SCAN", "program": "dft", "energy_above_hull_meV_per_atom": 0, "magnetic_order": "ferromagnetic", "kind_of_order_is_decided_in_this_method": false}, "notes_on_the_results": {"notes": ["The plasma frequency is 2.85 eV in the ab plane and 3.81 along c, with a root mean square of 3.20.", "The resistivity times λ is 39.5 × 10⁻¹⁶ Ω m² in the ab plane and 24.3 along c, with a harmonic mean of 32.6.", "The mean plasma frequency is 2.16 eV for the majority spin and 2.36 eV for the minority spin, which add in squares. In these sums the two spins have 0.09 and 0.06 states per eV and atom, with root-mean-square velocities of 5.78 and 7.68 × 10⁵ m/s. With one relaxation time, the current's spin polarisation is 9%, in favour of the minority spin.", "The remaining notes are on the crystal's structure and ground state.", "The magnetic order is undecided, since the lowest states are too close to rank with confidence."]}, "run_times": {"this_property": ["r²SCAN single point with band energies, 3 runs (12 atoms, 624 k-points, spin-polarised): from 17 s (bands at 49 k-points) to 35 s (bands at 320 k-points) on 16 vCPUs, summing to 74 s.", "BoltzTraP2, band interpolation and Boltzmann transport, 2 runs (12 atoms, 18 bands): 11 s (49 irreducible k-points) and 12 s (108 irreducible k-points) on 4 vCPUs (AMD EPYC).", "Together these used 21 vCPU-minutes."]}}